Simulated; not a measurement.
{"formula": "SrZrP2", "space_group": "R-3m", "property": "plasma frequency and Fermi velocity", "method": {"name": "r²SCAN", "program": "The DFT code and BoltzTraP2 26.3.1", "known_error": "In our tests on 28 metals, its plasma frequencies missed the measured ones by 13% in the median and were mostly too high, most of all in the magnets Fe and FeSn, at 1.7 and 2.6 times the measured."}, "notes": ["BoltzTraP2 interpolated the bands from 266 irreducible k-points. The sums over the Fermi surface are at 300 K, without spin–orbit coupling. The plasma frequency is Drude's, unscreened. All electrons are taken to have one mean free path λ, which isn't calculated. Correlations that make electrons heavier are left out."], "structure": {"cell": {"a": 3.936, "c": 20.681}, "sites": [["Sr", "3a", 0, 0, 0], ["Zr", "3b", 0, 0, 0.5], ["P", "6c", 0, 0, 0.2369]], "relaxed_in": "r²SCAN", "starting_structure": "a calculated one, made by putting other elements into a structure from the Materials Project or the Crystallography Open Database and relaxing it with the learned potential PET-OMat"}, "values": {"plasma_frequency_eV": 1.72, "rms_fermi_velocity_1e5_m_per_s": 5.15, "resistivity_times_mean_free_path_1e-16_ohm_m2": 86.6, "lowest_plasma_frequency_eV": 1.5, "highest_plasma_frequency_eV": 1.83, "resistivity_times_mean_free_path_along_best_axis_1e-16_ohm_m2": 78.5, "resistivity_times_mean_free_path_along_worst_axis_1e-16_ohm_m2": 109}, "ground_state": {"method": "r²SCAN", "program": "dft", "energy_above_hull_meV_per_atom": 0, "magnetic_order": "none"}, "notes_on_the_results": {"notes": ["The plasma frequency is 1.83 eV in the ab plane and 1.50 along c, with a root mean square of 1.72. On their own k-mesh, these sums have 0.099 states per eV and atom at the Fermi level.", "The resistivity times λ is 78.5 × 10⁻¹⁶ Ω m² in the ab plane and 109 along c, with a harmonic mean of 86.6."]}, "run_times": {"this_property": ["r²SCAN single point with band energies, 3 runs (4 atoms, 500 k-points): from 12 s (bands at 266 k-points) to 18 s (bands at 98 k-points) on 4 vCPUs (AMD EPYC), summing to 44 s.", "BoltzTraP2, band interpolation and Boltzmann transport, 2 runs (4 atoms, 4 bands): 6 s (98 irreducible k-points) and 6 s (266 irreducible k-points) on 4 vCPUs (AMD EPYC).", "Together these used 3.7 vCPU-minutes."]}}